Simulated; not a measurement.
{"material": "amorphous Ta₀.₆Zn₀.₄O₁.₆₃N₀.₁₈ on Ge", "family": "amorphous insulators on silicon, germanium and other cubic channels", "design": {"channel": "Ge", "host": "Ta", "guest": "Zn", "share": 0.4, "nitrogen": 0.1}, "what": "one periodic stack of amorphous Ta₀.₆Zn₀.₄O₁.₆₃N₀.₁₈ and Ge(001), with two interfaces", "formula": "Ta28Zn19Ge88N10O90", "method": "A stack is periodic, with two abrupt interfaces on Ge(001), and has no native oxide, interlayer, hydrogen or fixed charge. The insulator has just enough extra anions to take the electrons of the faces' cut bonds. The insulator was melted and quenched between the faces by the learned potential PET-MAD, with every mass set to 25 u, under restraints that keep the channel whole, its back bonds free of anions, the anions apart and the film unpolarised. Then r²SCAN relaxed it for up to about eight steps at one k-point, with the channel's inner planes held, and lined up the two sides by the potentials at their atoms. The insulator's edges are medians over 6 cells of the glass alone, which PET-MAD quenched and r²SCAN relaxed. They are from PBE0 with 1/ε∞ of exact exchange, in one snapshot of PET-MAD's zero-point and 300 K vibrations. The channel's edges are HSE06's at r²SCAN's lattice, with the valence edge raised as spin–orbit coupling raises r²SCAN's. The code is our DFT code, but for the channel's lattice and spin–orbit shift and the glass's ε∞, which are VASP's.", "check_against_measurements": {"summary": "This method failed its check, against internal photoemission from one group on 12 channels and photoemission from seven groups on silicon. Between channels, a change in the insulator's conduction edge over the channel's valence edge was 0.68 eV off (root mean square), where 0.5 was allowed and predicting no change gives 0.70. A change of insulator was 0.69 eV off for electrons, against 0.64, and 0.87 for holes, against 0.92. Without silica, both were about twice as far off as predicting no change. Against internal photoemission, the conduction edges of insulators other than silica lay 0.5 eV too low on silicon, on average, and 0.5 eV too high on germanium. Barriers for holes were 0.7 eV too high on average, and Al₂O₃'s and HfO₂'s on silicon 0.9 to 2.3 eV too high. Nine of the alloy channels weren't compared, SiGe among them. The channel's gap, which the barrier for electrons subtracts, is unchecked, as are the density, the permittivity and the bonds.", "properties": {}}, "caveats": ["The potential feels no long-range field, and it sets where the ions near the interface end up, and so the interface's dipole. Melting eight pairs again in r²SCAN moved their mean barriers by up to 0.7 eV, and the standard errors leave that out.", "A stack has a gap if r²SCAN gives it over 0.3 eV at its one k-point. The others are averaged in, and the mean is unsound if they are the majority.", "By our own rule, a cell is partly crystallised if its cations' strongest Bragg peak is over half a perfect crystal's. Glassy ones have 0.15 to 0.4 of it, and some lie between.", "The hybrid's gaps of these glasses can miss those of real films by about 2 eV either way. Silica's is 9.9 eV against a measured 8.9 (Afanas'ev and Stesmans, 2000)."], "this_stack": {"electron_barrier_ev": 1.791, "hole_barrier_ev": 2.615, "r2scan_gap_at_one_k_point_ev": 0.723}, "mean_of_all_stacks": {"electron_barrier_ev": 1.821, "hole_barrier_ev": 2.585, "percent_with_a_gap": 90.0}, "partly_crystallised": false, "strongest_bragg_peak_of_the_cations": 0.153, "mean_atom_of_the_channel_faces": {"bonds_to_insulator_anions": 2.062, "bonds_to_insulator_cations": 0.062, "bonds_along_the_face": 0.0, "share_with_under_four_bonds": 0.0}, "largest_force_left_ev_angstrom": 0.106, "quench_ps": 15.3, "structure_from_learned_potential": {"lattice_angstrom": [[11.361, 0.0, 0.0], [0.0, 11.361, 0.0], [0.0, 0.0, 31.231]], "sites_fractional": [["Ge", 0.0012, 0.9955, 0.4567], ["Ge", 0.25, 0.2866, 0.4542], ["Ge", 0.0125, 0.5176, 0.4522], ["Ge", 0.2449, 0.7093, 0.4511], ["Ge", 0.525, 0.9995, 0.4524], ["Ge", 0.7179, 0.2027, 0.4688], ["Ge", 0.4805, 0.4597, 0.4615], ["Ge", 0.7781, 0.796, 0.4567], ["Ge", 0.1156, 0.3808, 0.4042], ["Ge", 0.3765, 0.129, 0.4157], ["Ge", 0.1334, 0.8711, 0.4129], ["Ge", 0.3925, 0.6082, 0.4062], ["Ge", 0.6298, 0.3601, 0.4156], ["Ge", 0.8725, 0.1282, 0.4145], ["Ge", 0.6394, 0.8803, 0.4032], ["Ge", 0.8707, 0.6352, 0.4127], ["Ge", 0.9935, 0.247, 0.3646], ["Ge", 0.2532, 0.0029, 0.3674], ["Ge", 0.0013, 0.7523, 0.3656], ["Ge", 0.2512, 0.5011, 0.362], ["Ge", 0.5, 0.249, 0.3663], ["Ge", 0.7597, 0.0095, 0.3623], ["Ge", 0.503, 0.7521, 0.3634], ["Ge", 0.7476, 0.499, 0.368], ["Ge", 0.125, 0.125, 0.3183], ["Ge", 0.375, 0.375, 0.3183], ["Ge", 0.125, 0.625, 0.3183], ["Ge", 0.375, 0.875, 0.3183], ["Ge", 0.625, 0.125, 0.3183], ["Ge", 0.875, 0.375, 0.3183], ["Ge", 0.625, 0.625, 0.3183], ["Ge", 0.875, 0.875, 0.3183], ["Ge", 0.0, 0.0, 0.2728], ["Ge", 0.25, 0.25, 0.2728], ["Ge", 0.0, 0.5, 0.2728], ["Ge", 0.25, 0.75, 0.2728], ["Ge", 0.5, 0.0, 0.2728], ["Ge", 0.75, 0.25, 0.2728], ["Ge", 0.5, 0.5, 0.2728], ["Ge", 0.75, 0.75, 0.2728], ["Ge", 0.125, 0.375, 0.2274], ["Ge", 0.375, 0.125, 0.2274], ["Ge", 0.125, 0.875, 0.2274], ["Ge", 0.375, 0.625, 0.2274], ["Ge", 0.625, 0.375, 0.2274], ["Ge", 0.875, 0.125, 0.2274], ["Ge", 0.625, 0.875, 0.2274], ["Ge", 0.875, 0.625, 0.2274], ["Ge", 0.0, 0.25, 0.1819], ["Ge", 0.25, 0.0, 0.1819], ["Ge", 0.0, 0.75, 0.1819], ["Ge", 0.25, 0.5, 0.1819], ["Ge", 0.5, 0.25, 0.1819], ["Ge", 0.75, 0.0, 0.1819], ["Ge", 0.5, 0.75, 0.1819], ["Ge", 0.75, 0.5, 0.1819], ["Ge", 0.125, 0.125, 0.1364], ["Ge", 0.375, 0.375, 0.1364], ["Ge", 0.125, 0.625, 0.1364], ["Ge", 0.375, 0.875, 0.1364], ["Ge", 0.625, 0.125, 0.1364], ["Ge", 0.875, 0.375, 0.1364], ["Ge", 0.625, 0.625, 0.1364], ["Ge", 0.875, 0.875, 0.1364], ["Ge", 0.9981, 0.0038, 0.091], ["Ge", 0.2522, 0.2471, 0.0896], ["Ge", 0.0027, 0.498, 0.0883], ["Ge", 0.2528, 0.7461, 0.091], ["Ge", 0.5006, 0.0046, 0.092], ["Ge", 0.7525, 0.2448, 0.0898], ["Ge", 0.5064, 0.4977, 0.0908], ["Ge", 0.7541, 0.7415, 0.0906], ["Ge", 0.1317, 0.3718, 0.043], ["Ge", 0.3805, 0.1252, 0.0437], ["Ge", 0.1287, 0.8797, 0.0494], ["Ge", 0.3812, 0.6206, 0.0464], ["Ge", 0.631, 0.3721, 0.0451], ["Ge", 0.8704, 0.1171, 0.0423], ["Ge", 0.6303, 0.8785, 0.0516], ["Ge", 0.8709, 0.6135, 0.0408], ["Ge", 0.9957, 0.249, 0.0005], ["Ge", 0.2749, 0.9751, 0.0019], ["Ge", 0.9861, 0.7719, 0.0078], ["Ge", 0.2823, 0.4786, 0.9997], ["Ge", 0.4906, 0.2695, 0.9999], ["Ge", 0.7618, 0.9652, 0.998], ["Ge", 0.4911, 0.7732, 0.0086], ["Ge", 0.7715, 0.4567, 0.9931], ["N", 0.3579, 0.5531, 0.6867], ["Zn", 0.466, 0.2142, 0.6346], ["O", 0.5885, 0.1483, 0.8692], ["Ta", 0.7683, 0.5432, 0.7136], ["O", 0.3325, 0.3316, 0.6369], ["O", 0.4849, 0.9496, 0.7216], ["O", 0.8154, 0.6566, 0.7577], ["O", 0.1623, 0.4799, 0.6454], ["O", 0.0037, 0.5177, 0.9277], ["O", 0.0262, 0.7307, 0.8795], ["Ta", 0.9478, 0.7639, 0.6832], ["O", 0.9101, 0.5929, 0.6848], ["Ta", 0.5676, 0.5326, 0.8545], ["O", 0.3643, 0.4517, 0.5618], ["O", 0.8894, 0.3522, 0.9805], ["O", 0.3997, 0.2732, 0.8269], ["O", 0.5207, 0.5843, 0.4942], ["O", 0.6406, 0.8203, 0.8436], ["Ta", 0.2399, 0.6954, 0.8366], ["O", 0.7348, 0.6008, 0.834], ["O", 0.018, 0.4051, 0.7618], ["O", 0.804, 0.205, 0.7046], ["Ta", 0.7504, 0.7443, 0.8047], ["Zn", 0.0399, 0.5612, 0.6075], ["O", 0.0855, 0.8102, 0.5531], ["Ta", 0.4578, 0.894, 0.6054], ["Zn", 0.323, 0.9067, 0.9037], ["Zn", 0.713, 0.2058, 0.5696], ["O", 0.2431, 0.5492, 0.9519], ["O", 0.0857, 0.029, 0.5825], ["O", 0.776, 0.7819, 0.6847], ["O", 0.7963, 0.8013, 0.9086], ["O", 0.6908, 0.0078, 0.6868], ["O", 0.8184, 0.1908, 0.6168], ["O", 0.4577, 0.8816, 0.4825], ["N", 0.6861, 0.7869, 0.5045], ["Zn", 0.2544, 0.7807, 0.7319], ["O", 0.9705, 0.4512, 0.4992], ["O", 0.8618, 0.2349, 0.7967], ["Ta", 0.1187, 0.6243, 0.9206], ["O", 0.1313, 0.6123, 0.4687], ["N", 0.9993, 0.3059, 0.676], ["O", 0.5615, 0.9792, 0.571], ["O", 0.1441, 0.576, 0.5575], ["O", 0.3082, 0.8671, 0.5812], ["O", 0.1828, 0.2851, 0.5074], ["O", 0.1228, 0.6815, 0.7042], ["Ta", 0.8851, 0.1669, 0.8511], ["O", 0.2427, 0.0274, 0.8659], ["N", 0.6194, 0.0823, 0.4923], ["O", 0.528, 0.558, 0.798], ["O", 0.8214, 0.2553, 0.8955], ["Zn", 0.8406, 0.0609, 0.6615], ["O", 0.6466, 0.8171, 0.7606], ["O", 0.6093, 0.1604, 0.7771], ["O", 0.3768, 0.8626, 0.9861], ["O", 0.0264, 0.1301, 0.7401], ["O", 0.3901, 0.3774, 0.9811], ["Zn", 0.5615, 0.0688, 0.9237], ["O", 0.9977, 0.7332, 0.6235], ["O", 0.5364, 0.8147, 0.6525], ["O", 0.4088, 0.0213, 0.6405], ["O", 0.9408, 0.4382, 0.846], ["Ta", 0.5247, 0.7446, 0.5106], ["N", 0.2133, 0.3497, 0.7156], ["O", 0.1994, 0.3465, 0.8104], ["O", 0.6863, 0.9718, 0.9484], ["Zn", 0.4919, 0.8248, 0.7973], ["O", 0.4386, 0.4547, 0.8817], ["Zn", 0.8459, 0.4169, 0.5344], ["Ta", 0.4531, 0.5673, 0.7405], ["Ta", 0.0724, 0.4752, 0.8137], ["O", 0.4141, 0.7309, 0.7469], ["O", 0.8927, 0.8202, 0.8202], ["Ta", 0.8686, 0.3379, 0.6399], ["N", 0.2417, 0.2664, 0.9033], ["O", 0.2499, 0.0207, 0.9482], ["O", 0.5056, 0.7489, 0.5683], ["Ta", 0.355, 0.5025, 0.623], ["Zn", 0.8841, 0.4127, 0.9117], ["N", 0.3243, 0.1295, 0.7612], ["Zn", 0.4919, 0.1227, 0.5393], ["Zn", 0.7079, 0.9447, 0.5326], ["O", 0.3095, 0.7195, 0.5059], ["O", 0.6049, 0.5886, 0.7138], ["O", 0.9879, 0.8562, 0.7316], ["O", 0.058, 0.1801, 0.9556], ["Zn", 0.6385, 0.1668, 0.7169], ["O", 0.6598, 0.3945, 0.8541], ["O", 0.14, 0.2526, 0.5929], ["O", 0.2169, 0.1363, 0.6729], ["O", 0.0437, 0.1718, 0.8607], ["O", 0.0778, 0.7298, 0.9652], ["Ta", 0.2033, 0.5282, 0.7072], ["Ta", 0.9365, 0.2608, 0.7375], ["O", 0.3227, 0.4259, 0.4681], ["O", 0.9263, 0.4331, 0.5961], ["Zn", 0.7893, 0.4306, 0.8133], ["Ta", 0.1518, 0.1196, 0.9075], ["Ta", 0.308, 0.2999, 0.7626], ["O", 0.4463, 0.9806, 0.8161], ["O", 0.7514, 0.4274, 0.6664], ["Ta", 0.165, 0.1422, 0.5463], ["N", 0.9628, 0.9401, 0.6557], ["O", 0.4811, 0.1844, 0.6938], ["Ta", 0.2251, 0.7266, 0.5589], ["Ta", 0.1711, 0.2842, 0.6545], ["O", 0.3957, 0.7101, 0.8315], ["O", 0.0307, 0.97, 0.9084], ["O", 0.7909, 0.2454, 0.5171], ["O", 0.7255, 0.4561, 0.939], ["Zn", 0.031, 0.79, 0.7831], ["Zn", 0.0786, 0.001, 0.7011], ["O", 0.3204, 0.1071, 0.5436], ["O", 0.4937, 0.9153, 0.9068], ["O", 0.4409, 0.3924, 0.7502], ["N", 0.5498, 0.2408, 0.5825], ["O", 0.1998, 0.833, 0.7985], ["Ta", 0.5026, 0.1368, 0.8188], ["O", 0.5612, 0.2197, 0.9525], ["O", 0.8859, 0.8753, 0.9857], ["O", 0.846, 0.0109, 0.857], ["O", 0.0741, 0.6353, 0.8011], ["O", 0.8852, 0.9015, 0.4775], ["O", 0.2435, 0.7561, 0.8926], ["N", 0.1954, 0.5289, 0.8616], ["O", 0.5748, 0.6564, 0.8942], ["Ta", 0.2969, 0.3746, 0.8652], ["Ta", 0.6243, 0.8096, 0.9104], ["O", 0.517, 0.4895, 0.618], ["Ta", 0.3644, 0.0526, 0.7044], ["Ta", 0.9301, 0.8659, 0.8826], ["Ta", 0.9855, 0.9013, 0.594], ["O", 0.5174, 0.3527, 0.5033], ["O", 0.6954, 0.4476, 0.5571], ["Zn", 0.2695, 0.003, 0.8046], ["Zn", 0.2194, 0.4486, 0.5269], ["Ta", 0.5409, 0.4011, 0.562], ["O", 0.3016, 0.6565, 0.6085], ["O", 0.8425, 0.937, 0.5711], ["O", 0.2676, 0.5525, 0.7648], ["O", 0.5903, 0.7468, 0.9662], ["O", 0.7878, 0.4192, 0.7514], ["O", 0.2383, 0.9353, 0.7101], ["Ta", 0.6291, 0.8625, 0.6999], ["O", 0.0813, 0.0699, 0.4978], ["Zn", 0.6537, 0.3042, 0.9085]]}, "structure_after_r2scan": {"lattice_angstrom": [[11.361, 0.0, 0.0], [0.0, 11.361, 0.0], [0.0, 0.0, 31.231]], "sites_fractional": [["Ge", 0.9917, 0.988, 0.4531], ["Ge", 0.2441, 0.2858, 0.4516], ["Ge", 0.005, 0.5141, 0.4501], ["Ge", 0.2362, 0.7042, 0.4497], ["Ge", 0.5161, 0.9985, 0.45], ["Ge", 0.7119, 0.2015, 0.4657], ["Ge", 0.4732, 0.4585, 0.4596], ["Ge", 0.767, 0.7935, 0.4543], ["Ge", 0.1102, 0.3791, 0.4026], ["Ge", 0.3698, 0.1279, 0.4147], ["Ge", 0.1285, 0.8664, 0.4122], ["Ge", 0.3882, 0.609, 0.4064], ["Ge", 0.624, 0.3601, 0.4157], ["Ge", 0.8684, 0.1255, 0.4133], ["Ge", 0.6329, 0.8816, 0.4016], ["Ge", 0.8655, 0.6342, 0.412], ["Ge", 0.9903, 0.2442, 0.363], ["Ge", 0.2491, 0.9994, 0.3663], ["Ge", 0.9982, 0.7494, 0.3646], ["Ge", 0.2491, 0.5, 0.3615], ["Ge", 0.4977, 0.2475, 0.3657], ["Ge", 0.7574, 0.0076, 0.361], ["Ge", 0.4995, 0.7496, 0.3626], ["Ge", 0.7452, 0.4963, 0.3672], ["Ge", 0.125, 0.125, 0.3183], ["Ge", 0.375, 0.375, 0.3183], ["Ge", 0.125, 0.625, 0.3183], ["Ge", 0.375, 0.875, 0.3183], ["Ge", 0.625, 0.125, 0.3183], ["Ge", 0.875, 0.375, 0.3183], ["Ge", 0.625, 0.625, 0.3183], ["Ge", 0.875, 0.875, 0.3183], ["Ge", 0.0, 0.0, 0.2728], ["Ge", 0.25, 0.25, 0.2728], ["Ge", 0.0, 0.5, 0.2728], ["Ge", 0.25, 0.75, 0.2728], ["Ge", 0.5, 0.0, 0.2728], ["Ge", 0.75, 0.25, 0.2728], ["Ge", 0.5, 0.5, 0.2728], ["Ge", 0.75, 0.75, 0.2728], ["Ge", 0.125, 0.375, 0.2274], ["Ge", 0.375, 0.125, 0.2274], ["Ge", 0.125, 0.875, 0.2274], ["Ge", 0.375, 0.625, 0.2274], ["Ge", 0.625, 0.375, 0.2274], ["Ge", 0.875, 0.125, 0.2274], ["Ge", 0.625, 0.875, 0.2274], ["Ge", 0.875, 0.625, 0.2274], ["Ge", 0.0, 0.25, 0.1819], ["Ge", 0.25, 0.0, 0.1819], ["Ge", 0.0, 0.75, 0.1819], ["Ge", 0.25, 0.5, 0.1819], ["Ge", 0.5, 0.25, 0.1819], ["Ge", 0.75, 0.0, 0.1819], ["Ge", 0.5, 0.75, 0.1819], ["Ge", 0.75, 0.5, 0.1819], ["Ge", 0.125, 0.125, 0.1364], ["Ge", 0.375, 0.375, 0.1364], ["Ge", 0.125, 0.625, 0.1364], ["Ge", 0.375, 0.875, 0.1364], ["Ge", 0.625, 0.125, 0.1364], ["Ge", 0.875, 0.375, 0.1364], ["Ge", 0.625, 0.625, 0.1364], ["Ge", 0.875, 0.875, 0.1364], ["Ge", 0.9991, 0.0022, 0.0909], ["Ge", 0.252, 0.248, 0.0903], ["Ge", 0.0013, 0.4987, 0.0888], ["Ge", 0.2536, 0.7462, 0.0909], ["Ge", 0.5017, 0.0034, 0.0921], ["Ge", 0.7524, 0.2452, 0.0906], ["Ge", 0.5035, 0.501, 0.0908], ["Ge", 0.7523, 0.7427, 0.0906], ["Ge", 0.1312, 0.3731, 0.0438], ["Ge", 0.3814, 0.126, 0.0443], ["Ge", 0.1282, 0.8762, 0.0484], ["Ge", 0.381, 0.6241, 0.0441], ["Ge", 0.6269, 0.3709, 0.0466], ["Ge", 0.8703, 0.1182, 0.0426], ["Ge", 0.6284, 0.8776, 0.05], ["Ge", 0.8694, 0.615, 0.0408], ["Ge", 0.995, 0.2521, 0.0021], ["Ge", 0.2746, 0.9775, 0.0034], ["Ge", 0.9842, 0.7706, 0.0069], ["Ge", 0.2801, 0.4779, 0.0002], ["Ge", 0.4895, 0.2709, 0.9996], ["Ge", 0.7626, 0.9679, 0.9984], ["Ge", 0.4918, 0.7755, 0.0046], ["Ge", 0.7658, 0.458, 0.9954], ["N", 0.3314, 0.5412, 0.685], ["Zn", 0.4496, 0.2071, 0.6306], ["O", 0.5933, 0.1631, 0.8692], ["Ta", 0.7554, 0.5489, 0.7116], ["O", 0.3154, 0.3272, 0.632], ["O", 0.4611, 0.9491, 0.721], ["O", 0.8174, 0.6816, 0.7463], ["O", 0.145, 0.4738, 0.6415], ["O", 0.002, 0.5184, 0.9208], ["O", 0.0394, 0.7414, 0.875], ["Ta", 0.9222, 0.7675, 0.682], ["O", 0.8835, 0.596, 0.6746], ["Ta", 0.5538, 0.5388, 0.8507], ["O", 0.3449, 0.4551, 0.559], ["O", 0.8892, 0.3587, 0.9828], ["O", 0.3908, 0.2803, 0.8246], ["O", 0.5094, 0.5776, 0.4966], ["O", 0.6582, 0.8366, 0.8429], ["Ta", 0.2222, 0.737, 0.8394], ["O", 0.7031, 0.6099, 0.8175], ["O", 0.0319, 0.4424, 0.7491], ["O", 0.7925, 0.2158, 0.7042], ["Ta", 0.7385, 0.7598, 0.7977], ["Zn", 0.0179, 0.5685, 0.6065], ["O", 0.0698, 0.8089, 0.5517], ["Ta", 0.4398, 0.9003, 0.6012], ["Zn", 0.329, 0.9149, 0.9087], ["Zn", 0.6964, 0.2112, 0.5657], ["O", 0.2352, 0.5458, 0.9523], ["O", 0.0686, 0.0296, 0.5787], ["O", 0.7529, 0.797, 0.6792], ["O", 0.8054, 0.8116, 0.9077], ["O", 0.6692, 0.0232, 0.6833], ["O", 0.7979, 0.1994, 0.6149], ["O", 0.4475, 0.8775, 0.4784], ["N", 0.6724, 0.7845, 0.5015], ["Zn", 0.2368, 0.7659, 0.7126], ["O", 0.9618, 0.4476, 0.4973], ["O", 0.8761, 0.2541, 0.7949], ["Ta", 0.1196, 0.6241, 0.9185], ["O", 0.1276, 0.6026, 0.4681], ["N", 0.9842, 0.3151, 0.6706], ["O", 0.5429, 0.9837, 0.5665], ["O", 0.1257, 0.5771, 0.557], ["O", 0.2892, 0.8694, 0.5789], ["O", 0.1719, 0.284, 0.5037], ["O", 0.0991, 0.6699, 0.6991], ["Ta", 0.8925, 0.1772, 0.848], ["O", 0.2596, 0.0457, 0.8712], ["N", 0.6109, 0.0824, 0.4893], ["O", 0.4724, 0.555, 0.8001], ["O", 0.8243, 0.2661, 0.8917], ["Zn", 0.823, 0.0682, 0.6583], ["O", 0.6277, 0.8273, 0.7563], ["O", 0.6062, 0.1797, 0.7759], ["O", 0.378, 0.8695, 0.9832], ["O", 0.0113, 0.1387, 0.7338], ["O", 0.3872, 0.3772, 0.9814], ["Zn", 0.5696, 0.0773, 0.9231], ["O", 0.9788, 0.7404, 0.6225], ["O", 0.5184, 0.8228, 0.6489], ["O", 0.3921, 0.0268, 0.637], ["O", 0.9482, 0.4749, 0.8325], ["Ta", 0.5115, 0.7422, 0.5086], ["N", 0.2016, 0.3328, 0.7095], ["O", 0.1873, 0.353, 0.8103], ["O", 0.6912, 0.9774, 0.9479], ["Zn", 0.4551, 0.8508, 0.7793], ["O", 0.437, 0.4548, 0.8828], ["Zn", 0.832, 0.4184, 0.531], ["Ta", 0.4297, 0.5582, 0.7371], ["Ta", 0.0875, 0.5034, 0.8054], ["O", 0.3834, 0.722, 0.739], ["O", 0.8881, 0.8178, 0.8168], ["Ta", 0.8476, 0.3471, 0.6368], ["N", 0.233, 0.2824, 0.9023], ["O", 0.2453, 0.0314, 0.9513], ["O", 0.4908, 0.7536, 0.5661], ["Ta", 0.3365, 0.5031, 0.6218], ["Zn", 0.8843, 0.4078, 0.918], ["N", 0.2996, 0.1341, 0.7578], ["Zn", 0.4792, 0.1305, 0.5344], ["Zn", 0.6916, 0.9462, 0.5287], ["O", 0.2972, 0.7188, 0.5048], ["O", 0.5893, 0.5829, 0.7177], ["O", 0.9822, 0.8617, 0.7269], ["O", 0.0526, 0.1892, 0.9553], ["Zn", 0.6219, 0.1793, 0.7151], ["O", 0.6595, 0.4095, 0.8514], ["O", 0.121, 0.2507, 0.5875], ["O", 0.1961, 0.1294, 0.6677], ["O", 0.0493, 0.1781, 0.8595], ["O", 0.0657, 0.7282, 0.9618], ["Ta", 0.1669, 0.5095, 0.7047], ["Ta", 0.9288, 0.2734, 0.7322], ["O", 0.3151, 0.4243, 0.4639], ["O", 0.9053, 0.4399, 0.5926], ["Zn", 0.7922, 0.4415, 0.812], ["Ta", 0.1533, 0.1307, 0.9083], ["Ta", 0.2916, 0.3066, 0.7599], ["O", 0.4454, 0.0021, 0.8125], ["O", 0.7297, 0.4308, 0.6657], ["Ta", 0.152, 0.1392, 0.5415], ["N", 0.9413, 0.9459, 0.6526], ["O", 0.4643, 0.1795, 0.691], ["Ta", 0.2095, 0.7257, 0.5574], ["Ta", 0.1558, 0.2802, 0.6483], ["O", 0.3715, 0.762, 0.8233], ["O", 0.0312, 0.9785, 0.905], ["O", 0.7816, 0.2463, 0.5143], ["O", 0.7226, 0.4567, 0.941], ["Zn", 0.0294, 0.8192, 0.7809], ["Zn", 0.0644, 0.0046, 0.6953], ["O", 0.3077, 0.1055, 0.5394], ["O", 0.5019, 0.9256, 0.9049], ["O", 0.4315, 0.3822, 0.7429], ["N", 0.5338, 0.2448, 0.5796], ["O", 0.1639, 0.8833, 0.8127], ["Ta", 0.5044, 0.1534, 0.8191], ["O", 0.5618, 0.2268, 0.9518], ["O", 0.8854, 0.8776, 0.9871], ["O", 0.8556, 0.0195, 0.8505], ["O", 0.1026, 0.6677, 0.7943], ["O", 0.8752, 0.8974, 0.4746], ["O", 0.2508, 0.7629, 0.8987], ["N", 0.1966, 0.5484, 0.8586], ["O", 0.5709, 0.6693, 0.8866], ["Ta", 0.2904, 0.3882, 0.8634], ["Ta", 0.6302, 0.8186, 0.9069], ["O", 0.4984, 0.4909, 0.6152], ["Ta", 0.3407, 0.0581, 0.702], ["Ta", 0.934, 0.8731, 0.8779], ["Ta", 0.9671, 0.9038, 0.5911], ["O", 0.5015, 0.3464, 0.5011], ["O", 0.6798, 0.4463, 0.5539], ["Zn", 0.2611, 0.0284, 0.8084], ["Zn", 0.199, 0.4495, 0.5243], ["Ta", 0.5228, 0.4053, 0.5588], ["O", 0.2844, 0.6593, 0.608], ["O", 0.8255, 0.9384, 0.567], ["O", 0.2512, 0.5182, 0.7605], ["O", 0.5888, 0.7482, 0.9615], ["O", 0.7945, 0.4304, 0.7492], ["O", 0.2248, 0.9292, 0.7046], ["Ta", 0.6095, 0.8767, 0.6952], ["O", 0.0719, 0.0646, 0.4935], ["Zn", 0.6499, 0.3154, 0.9059]]}, "definitions": "The barrier for holes is the channel's valence edge less the insulator's, and that for electrons is the insulator's conduction edge less the channel's. By our own rule, the glass's valence edge passes over one filled level for every 20 anions, which in oxides usually puts it 0.2 to 0.7 eV under the highest, and with nitrogen can put it further. Its conduction edge passes over up to as many empty levels that are spread over fewer than ten atoms.", "run_times": ["r²SCAN and HSE06 on the channel's crystal in our DFT code (8 atoms): 44 s on 16 vCPUs (Intel Xeon).", "melt, quench and vibrations of the glass with PET-MAD, 6 runs (107 atoms): 2,557 to 2,796 s each on 4 vCPUs (AMD EPYC).", "r²SCAN relaxation of the glass in our DFT code, 6 runs (107 atoms): 301 to 805 s each on 16 vCPUs (AMD EPYC, Intel Xeon).", "levels of the glass in our DFT code, once with HSE06 and twice with dielectric-dependent PBE0, 6 runs (107 atoms): 282 to 691 s each on 16 vCPUs (AMD EPYC, Intel Xeon).", "melt and quench of the insulator on the channel with PET-MAD, 10 runs (235 atoms): 1,018 to 1,513 s each on 16 vCPUs (AMD EPYC).", "r²SCAN relaxation of the stack in our DFT code, 10 runs (235 atoms): 242 to 558 s each on 16 vCPUs (AMD EPYC, Intel Xeon)."]}